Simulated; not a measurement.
{"formula": "Ti4Nb3Bi", "space_group": "P4/mmm", "property": "magnetic ordering temperature, exchange couplings and magnons", "method": {"name": "r²SCAN linear response, with a classical Monte Carlo", "program": "The DFT code and UppASD 6.0.2"}, "notes": ["The spins are turned slightly, with all the electrons free to relax, and the energy is mapped on E = −Σ J e·e over pairs of unit vectors, so a positive J favours parallel spins.", "The Curie–Weiss temperature is much rougher than an ordering temperature, and can have the wrong sign where couplings compete.", "A coupling's neighbours are the number of such pairs that an atom of its first site has, on average.", "The values leave out spin–orbit coupling.", "The remaining notes are on the crystal's structure and ground state.", "r²SCAN can give a metal moments that are too large, or that the real one lacks, and can choose the wrong order."], "caution": "Some of these results are doubtful; see the notes after them.", "values": {"neel_temperature_K": 794, "mean_field_temperature_K": 943, "curie_weiss_temperature_K": -198, "model_keeps_the_order": true, "magnon_bandwidth_meV": 491, "fastest_magnon_speed_km_per_s": 140, "mean_spins_with_what_they_induce_μB": {"Ti": 1.16}, "chief_couplings": [{"pair": "Ti–Ti", "distance_Å": 3.08, "neighbours": 1, "spins": "opposed", "J_meV": -32.2}, {"pair": "Ti–Ti", "distance_Å": 3.35, "neighbours": 4, "spins": "opposed", "J_meV": -21.5}, {"pair": "Ti–Ti", "distance_Å": 3.48, "neighbours": 1, "spins": "opposed", "J_meV": -13.9}, {"pair": "Ti–Ti", "distance_Å": 4.55, "neighbours": 4, "spins": "parallel", "J_meV": 5.4}, {"pair": "Ti–Ti", "distance_Å": 4.73, "neighbours": 2, "spins": "parallel", "J_meV": 15.6}, {"pair": "Ti–Ti", "distance_Å": 4.73, "neighbours": 2, "spins": "parallel", "J_meV": 4.6}, {"pair": "Ti–Ti", "distance_Å": 5.64, "neighbours": 2, "spins": "opposed", "J_meV": -5.8}, {"pair": "Ti–Ti", "distance_Å": 5.64, "neighbours": 2, "spins": "opposed", "J_meV": 2.8}, {"pair": "Ti–Ti", "distance_Å": 5.87, "neighbours": 2, "spins": "opposed", "J_meV": -12.6}, {"pair": "Ti–Ti", "distance_Å": 5.87, "neighbours": 2, "spins": "opposed", "J_meV": -3.7}]}, "structure": {"cell": {"a": 4.731, "c": 6.556}, "sites": [["Ti", "4i", 0, 0.5, 0.2349], ["Nb", "1a", 0, 0, 0], ["Nb", "1b", 0, 0, 0.5], ["Nb", "1c", 0.5, 0.5, 0], ["Bi", "1d", 0.5, 0.5, 0.5]], "relaxed_in": "r²SCAN", "starting_structure": "a calculated one from the Alexandria database"}, "ground_state": {"method": "r²SCAN", "program": "dft", "energy_above_hull_meV_per_atom": 55, "magnetic_order": "antiferromagnetic"}, "notes_on_the_results": {"notes": ["The state that began with all its spins parallel has lost its moments, and lies 31 meV per spin above this order in r²SCAN, which is far less than parallel spins do in the model. So its spins don't follow the model, and none of these values can be relied on.", "In this calculation it is a metal.", "All of one atom's couplings add up to: Ti +244 meV. In such a sum each counts as positive where it favours this order. The model fades them out between 12 and 24 Å, and each sum is of the faded ones, though the chief couplings are given whole. In the model, parallel spins lie 147 meV per spin above this order, with the structure held.", "In the model this order is stable against every small turn, so no spiral, canting or other order lies lower.", "Moments this small change their size as they turn, which the model leaves out, so the temperatures may be wrong by a factor of two or more.", "The magnons are from linear spin-wave theory without anisotropy. The higher magnons would be broadened by the electrons' spin flips. The model holds these small moments at a fixed size, so its magnons may be far off.", "The response is on a k-mesh of 864 points, with a smearing of 0.1 eV.", "A metal's distant couplings converge slowly. In our test on 142 metals of up to 16 atoms, by the force theorem, a k-mesh 1.5 times as fine, with the couplings faded out by 36 Å, changed the mean-field temperature by a median 1%. It changed those stiffnesses and magnon speeds that we would give as values by a median 3%, and one in ten by over 14%, and it reversed the order's stability against small turns in 9 of the metals."]}, "run_times": {"this_property": ["r²SCAN single point (8 atoms, 96 k-points, spin-polarised, light settings): 21 s on 4 vCPUs (AMD EPYC).", "r²SCAN single point with exchange couplings (8 atoms, 864 k-points, spin-polarised): 36 min on 8 vCPUs (Intel Xeon).", "UppASD, classical Heisenberg Monte Carlo temperature scan with the model's ground state and spin waves (4 spins and 3,156 couplings per cell, supercells of some thousands of spins): 5.9 min on 4 vCPUs (AMD EPYC).", "Together these used 5.2 vCPU-hours."]}}